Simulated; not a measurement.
{"formula": "La2Zn2O5", "space_group": "Pnma", "property": "effective masses", "method": {"name": "r²SCAN without spin–orbit coupling or phonons, as the bare bands' conductivity masses, averaged over each edge's carriers at 300 K", "program": "The DFT code and BoltzTraP2 26.3.1", "known_error": "In our tests against HSE06 with spin–orbit coupling, r²SCAN's mean masses were 8% off for the electrons of 12 semiconductors and 13% off for the holes of nine, which were mostly too light."}, "notes": ["A carrier's mass is the harmonic mean over directions.", "The distance to the next band is the least at one k-point, among the states within 0.1 eV of the edge.", "Values are capped at 50 mₑ. A heavier mass is only rough, and the interpolation's noise can make it far too light.", "The remaining notes are on the crystal's structure and ground state.", "The gap of an oxide of Zn, Cd, In or tetravalent Sn in r²SCAN is often half the real one."], "structure": {"cell": {"a": 5.545, "b": 15.868, "c": 5.682}, "sites": [["La", "8d", 0.0288, 0.1133, 0.4882], ["Zn", "4a", 0, 0, 0], ["Zn", "4c", 0.0439, 0.25, 0.9487], ["O", "4c", 0.399, 0.25, 0.8775], ["O", "8d", 0.0353, 0.6415, 0.9189], ["O", "8d", 0.2143, 0.5174, 0.2878]], "relaxed_in": "r²SCAN", "starting_structure": "a calculated one from the Alexandria database"}, "values": {"electron_mass_mₑ": 0.47, "electron_masses_by_direction_mₑ": {"along b": 0.45, "along a": 0.47, "along c": 0.51}, "electron_density_of_states_mass_mₑ": 0.47, "effective_density_of_conduction_states_at_300_K_per_cm3": 8e+18, "conduction_bottom_at": "Γ", "distance_to_the_next_conduction_band_eV": 0.52, "hole_mass_mₑ": 0.95, "hole_masses_by_direction_mₑ": {"along a": 0.58, "along c": 0.69, "along b": "over 50"}, "hole_density_of_states_mass_mₑ": 2.2, "effective_density_of_valence_states_at_300_K_per_cm3": 8e+19, "valence_top_at": "Γ", "distance_to_the_next_valence_band_eV": 0.0}, "ground_state": {"method": "r²SCAN", "program": "dft", "energy_above_hull_meV_per_atom": 52, "magnetic_order": "none"}, "notes_on_the_results": {"notes": ["Holes, whose edge lies at Γ: 0.58 mₑ along a, 0.69 along c and 2000 along b, with a harmonic mean of 0.95. Their density-of-states mass, with all bands and valleys, is 2.17 mₑ. Two bands meet at the edge."]}, "run_times": {"this_property": ["r²SCAN single point with band energies, 6 runs (36 atoms, 18 k-points): from 17 s (bands at 33 k-points) to 1.9 min (bands at 320 k-points) on 16 vCPUs (AMD EPYC), summing to 5.1 min.", "BoltzTraP2, band interpolation and Boltzmann transport (36 atoms, 4 bands, 232 irreducible k-points): 5 s on 4 vCPUs (AMD EPYC).", "Together these used 82 vCPU-minutes."]}}